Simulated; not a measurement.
{"formula": "AgInTeSe", "space_group": "Cc", "property": "spin–orbit splittings at the band edges", "method": {"name": "r²SCAN with spin–orbit coupling", "program": "dft", "known_error": "In our tests on 11 semiconductors with no atom heavier than tellurium, r²SCAN's split-off energies were typically 5% under the measured ones (in Carrier and Wei, arXiv:cond-mat/0403409), while its gaps are usually too narrow, and its spin splittings have had only one test against measurement (Sakano et al., arXiv:1205.3005)."}, "notes": ["The bands, and so the gap, were made self-consistent with spin–orbit coupling, with no atom moved.", "Coordinates of k are in the reciprocal axes of the conventional cell.", "The remaining notes are on the crystal's structure and ground state.", "r²SCAN+rVV10 puts Cu's and Ag's filled d levels too high, so such a compound's gap is typically 0.6 to 1.1 eV too narrow, and can close.", "With spin–orbit coupling a gap in r²SCAN+rVV10 is usually too narrow, so it needn't be nearer the real one than the gap without."], "caution": "Some of these results are doubtful; see the notes after them.", "structure": {"cell": {"a": 8.888, "b": 8.899, "c": 7.527, "beta": 125.23}, "sites": [["Ag", "4a", 0, 0.1396, 0], ["In", "4a", 0.0198, 0.383, 0.4984], ["Te", "4a", 0.135, 0.1214, 0.7482], ["Se", "4a", 0.1362, 0.3796, 0.2495]], "relaxed_in": "r²SCAN+rVV10", "starting_structure": "a calculated one from the Open Quantum Materials Database"}, "values": {"r²SCAN_gap_without_the_coupling_eV": 0.48, "r²SCAN_gap_with_the_coupling_eV": 0.37, "valence_top_at": "near k = (0, 0, 0.01)", "conduction_bottom_at": "near k = (0, 0, 0.01)", "valence_split_off_energy_eV": 0.43, "valence_spin_splitting_meV": 11, "valence_spin_splitting_coefficient_α_eV_Å": 0.71, "conduction_spin_splitting_meV": 10, "conduction_spin_splitting_coefficient_α_eV_Å": 0.87}, "ground_state": {"method": "r²SCAN+rVV10", "program": "dft", "energy_above_hull_meV_per_atom": 7, "magnetic_order": "none"}, "notes_on_the_results": {"notes": ["r²SCAN's gap with the coupling, 0.37 eV, is well under HSE06's with spin–orbit coupling, 0.78, which can make the spin splittings many times too large.", "Without the coupling, the valence edge at Γ has three levels within 160 meV. With it, the second pair of levels there lies 116 meV lower than the first, and the third 500 meV lower. That fits one threefold level which the crystal field has split, with a split-off energy of 425 meV, though the levels' orbitals weren't examined.", "Without the coupling, the conduction edge isn't a threefold level that lies clear of the other bands, so it gets no split-off energy.", "Spins at the valence edge: the band's two branches lie 11 meV apart. The edge lies 0.012 Å⁻¹ from Γ, where time reversal makes them meet, and 2.5 meV higher than the band there. Near Γ they part by 2αk, with a linear coefficient α of 0.71 eV Å roughly along [2 0 3], 0.32 along [0 1 0], and next to nothing at right angles to both. The edge's offset is partly in a direction with less splitting, and parts the levels only as 0.008 Å⁻¹ would at the largest α. The spins mix Rashba's pattern with Dresselhaus's. Their component along any one axis makes up at most 89% of their squared length, with each direction of k weighted by its splitting squared. But the spin–orbit field that splits the branches keeps less to one axis than the spins do, since they follow it more fully along some axes than along others. The field's share, which is the largest α² over the sum of α² along α's three principal axes, is 83%, and counts as the overall share. Rashba's pattern makes up 69% of the spins' squared length, with the same weights.", "Spins at the conduction edge: the band's two branches lie 10 meV apart. The edge lies 0.006 Å⁻¹ from Γ, where time reversal makes them meet, and 2.5 meV lower than the band there. Near Γ they part by 2αk, with a linear coefficient α of 0.87 eV Å roughly along [1 0 2], 0.45 along [0 1 0], and next to nothing at right angles to both. The spins circle round the point at right angles to k, in Rashba's pattern. Their component along any one axis makes up at most 79% of their squared length, with each direction of k weighted by its splitting squared. Rashba's pattern makes up 91% of the spins' squared length, with the same weights."]}, "run_times": {"this_property": ["r²SCAN single point, 2 runs (8 atoms): 12 s (36 k-points) and 30 s (180 k-points) on 4 vCPUs (AMD EPYC).", "r²SCAN single point with band energies (8 atoms, 100 k-points, bands at 146 k-points): 18 s on 16 vCPUs (AMD EPYC).", "r²SCAN single point with band energies (8 atoms, 100 k-points, bands at 5 k-points): 19 s on 4 vCPUs (AMD EPYC).", "r²SCAN+SOC single point with band energies (8 atoms, 75 k-points, with a search for the band edges over many further k-points): 47 s on 16 vCPUs (AMD EPYC).", "Together these used 21 vCPU-minutes."]}}